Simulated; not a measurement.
{"formula": "RuTeSe", "space_group": "P2_13", "property": "orbital make-up of the electronic states", "method": {"name": "r²SCAN, with Löwdin's projections of the states", "program": "our DFT code", "known_error": "In our tests on 61 crystals, our DFT code and VASP agreed within 0.05 eV on a centre and 1 point on a share nine times in ten, but another choice of orbitals often changes a share by 10 to 60% of itself, and typically moves a centre by 0.1 eV, or by 0.3 for an early metal's d and 0.7 for a metal's p."}, "notes": ["Our DFT code projects the states on free atoms' orbitals, made orthogonal by Löwdin's method, and our own script averages over energy, so counts and shares are approximate.", "A shell's centre is the mean energy of the middle 80% of its filled states, over all its element's atoms, and its marks are the means around their 10% and 90% points. Its count includes its share of the bonds, so a formally empty shell has one too.", "Energies are from the valence-band top, and states are counted down to −12 eV, or −17 for Te 5s, Te 5p and Se 4p. A shell may have gaps between its marks, so its centre is a mean and needn't be a level. Weight in a distant band can pull a mark far out, and the centre too.", "The shares of the highest filled and the lowest empty state are means over any states that are degenerate with them. Those within 0.3 eV can differ, since a flatter band nearby can outweigh that state.", "The rest of the states lies in shells that aren't named, such as most elements' outer s, or in no orbital, as between the atoms. Most metals' empty p shells aren't projected on, so their neighbours' counts and shares take in part of that weight.", "These states are calculated without spin–orbit coupling, which would split Se 4p and Te 5p."], "caution": "The crystal's structure or ground state is in some doubt; see the notes after the results.", "structure": {"cell": {"a": 6.215}, "sites": [["Ru", "4a", 0.0057, 0.0057, 0.0057], ["Te", "4a", 0.376, 0.376, 0.376], ["Se", "4a", 0.6217, 0.6217, 0.6217]], "relaxed_in": "r²SCAN", "starting_structure": "a calculated one from the Materials Project"}, "values": {"filled_shells": {"Ru 4d": {"electrons_per_atom": 7.4, "centre_eV": -1.52, "lower_mark_eV": -4.5, "upper_mark_eV": -0.2}, "Te 5s": {"electrons_per_atom": 1.7, "centre_eV": -11.38, "lower_mark_eV": -13.5, "upper_mark_eV": -8.1}, "Te 5p": {"electrons_per_atom": 3.8, "centre_eV": -3.46, "lower_mark_eV": -6.1, "upper_mark_eV": -0.8}, "Se 4p": {"electrons_per_atom": 4.3, "centre_eV": -3.6, "lower_mark_eV": -6.0, "upper_mark_eV": -0.9}}, "shares_within_0.3_eV_of_the_valence_band_top_percent": {"Ru 4d": 69, "Se 4p": 14, "Te 5p": 13, "the rest": 4}, "shares_within_0.3_eV_of_the_conduction_band_bottom_percent": {"Te 5p": 53, "Se 4p": 29, "Ru 4d": 9, "Te 5s": 1, "the rest": 8}, "shares_of_the_highest_filled_state_percent": {"Ru 4d": 77, "Se 4p": 11, "Te 5p": 9, "the rest": 3}, "shares_of_the_lowest_empty_state_percent": {"Te 5p": 60, "Se 4p": 32, "Te 5s": 1, "the rest": 7}}, "ground_state": {"method": "r²SCAN", "program": "our DFT code", "energy_above_hull_meV_per_atom": 16, "magnetic_order": "none"}, "notes_on_the_results": {"notes": ["The remaining notes are on the crystal's structure and ground state.", "Without spin–orbit coupling, a narrow gap in r²SCAN of a compound of Sb, Te, Hg or Tl can be too wide as well as too narrow."]}, "run_times": {"this_property": ["Our DFT code, r²SCAN single point with density of states (12 atoms, 5×5×5 k-mesh, 9×9×9 k-mesh for the density of states): 24 s on 16 vCPUs (AMD EPYC)."]}}